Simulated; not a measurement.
{"formula": "Sr2V2O7", "space_group": "C2/m", "property": "Raman spectrum", "method": {"name": "harmonic modes at Γ, from force constants, Born charges and Raman tensors by perturbation theory in r²SCAN, with Placzek's formula for a powder's areas at 532 nm and 300 K, off resonance", "program": "The DFT code, with our own scripts for the modes, their symmetries and their areas", "known_error": "In our tests on 40 insulators, half of 110 measured Raman lines were met within 1.4%, and nine in ten within 7%; the line of largest area was the one that is measured strongest in 8 of 10 crystals (whose spectra we took from memory), and no efficiency was set against a measured one."}, "notes": ["Strongest means of largest area. Widths aren't calculated, and a narrow line may stand taller.", "Only a few kinds of bond are examined in naming a mode's motion, so it may also stretch others.", "The remaining notes are on the crystal's structure and ground state.", "In our tests on thirteen oxides of pentavalent V, the gap in r²SCAN was from 13% narrower than the measured one to 30% wider, and more often wider."], "caution": "The crystal's structure or ground state is in some doubt; see the notes after the results.", "values": {"lines_allowed_by_symmetry": 15, "strongest_line_cm-1": 911, "strongest_line_percent_of_area": 37, "strongest_line_efficiency_1e-9_per_cm_per_sr": 260, "total_efficiency_1e-9_per_cm_per_sr": 710, "lines": [{"frequency_cm-1": 64, "symmetry": "Bg", "area_percent_of_strongest": 2, "kinetic_energy_and_motion": "Sr 84%"}, {"frequency_cm-1": 109, "symmetry": "Ag", "area_percent_of_strongest": 2, "kinetic_energy_and_motion": "Sr 51%, O 30%, V 19%"}, {"frequency_cm-1": 124, "symmetry": "Bg", "area_percent_of_strongest": 5, "kinetic_energy_and_motion": "O 60%, V 27%; turns V₂O₇ groups"}, {"frequency_cm-1": 150, "symmetry": "Bg", "area_percent_of_strongest": "<1", "kinetic_energy_and_motion": "Sr 74%, O 26%"}, {"frequency_cm-1": 183, "symmetry": "Ag", "area_percent_of_strongest": "<1", "kinetic_energy_and_motion": "Sr 45%, O 40%, V 15%"}, {"frequency_cm-1": 232, "symmetry": "Bg", "area_percent_of_strongest": "<1", "kinetic_energy_and_motion": "O 52%, Sr 26%, V 22%; turns V₂O₇ groups"}, {"frequency_cm-1": 256, "symmetry": "Ag", "area_percent_of_strongest": 19, "kinetic_energy_and_motion": "O 77%, V 21%; bends V₂O₇ groups"}, {"frequency_cm-1": 296, "symmetry": "Ag", "area_percent_of_strongest": 15, "kinetic_energy_and_motion": "O 76%, V 22%; bends V₂O₇ groups"}, {"frequency_cm-1": 304, "symmetry": "Bg", "area_percent_of_strongest": 27, "kinetic_energy_and_motion": "O 92%; bends V₂O₇ groups"}, {"frequency_cm-1": 361, "symmetry": "Ag", "area_percent_of_strongest": 14, "kinetic_energy_and_motion": "O 86%; bends V₂O₇ groups"}, {"frequency_cm-1": 386, "symmetry": "Bg", "area_percent_of_strongest": 32, "kinetic_energy_and_motion": "O 92%; bends V₂O₇ groups"}, {"frequency_cm-1": 485, "symmetry": "Ag", "area_percent_of_strongest": 16, "kinetic_energy_and_motion": "V 63%, O 37%; stretches V–O symmetrically"}, {"frequency_cm-1": 850, "symmetry": "Ag", "area_percent_of_strongest": 17, "kinetic_energy_and_motion": "O 67%, V 32%; stretches V–O antisymmetrically"}, {"frequency_cm-1": 866, "symmetry": "Bg", "area_percent_of_strongest": 19, "kinetic_energy_and_motion": "O 65%, V 35%; stretches V–O antisymmetrically"}, {"frequency_cm-1": 911, "symmetry": "Ag", "area_percent_of_strongest": 100, "kinetic_energy_and_motion": "O 88%; stretches V–O symmetrically"}], "optical_modes_by_where_symmetry_allows_them": {"Raman": "8Ag + 7Bg", "infrared": "6Au + 9Bu"}, "mean_electronic_permittivity": 3.28}, "structure": {"cell": {"a": 7.604, "b": 9.711, "c": 4.994, "beta": 101.29}, "sites": [["Sr", "4g", 0, 0.3012, 0], ["V", "4i", 0.2186, 0, 0.4168], ["O", "2c", 0, 0, 0.5], ["O", "4i", 0.3717, 0, 0.7096], ["O", "8j", 0.2408, 0.143, 0.2331]], "relaxed_in": "r²SCAN", "starting_structure": "a calculated one from the Alexandria database"}, "ground_state": {"method": "r²SCAN", "program": "dft", "energy_above_hull_meV_per_atom": 26, "magnetic_order": "none"}, "notes_on_the_results": {"notes": ["In the vibration at 911 cm⁻¹, with the largest move of an atom taken as 0.1 Å, the first-order changes of length include −0.03 to +0.12 Å for V–O (1.68 to 1.79 Å long, and changing most at 1.68) and −0.06 to −0.04 Å for Sr–O (2.50 to 2.54 Å long, and changing most at 2.50).", "For the three strongest lines, the sites with at least 15% of the kinetic energy are: O2 (45%) and O3 (43%) in the Ag line at 911 cm⁻¹; O2 (62%) and O3 (30%) in the Bg line at 386 cm⁻¹; O3 (91%) in the Bg line at 304 cm⁻¹. An element's sites are numbered in the structure's order.", "A separate calculation of its harmonic spectrum, by frozen waves, found no imaginary mode at its own wavevectors.", "The remaining notes are on the crystal's structure and ground state.", "The crystal lies 26 meV per atom above another structure of this formula, in space group P4_1."]}, "run_times": {"this_property": ["r²SCAN DFPT Γ-point phonons, permittivity and Born charges with their ground state (11 atoms, 48 k-points, further k-points of its own for the field's response): 23 s on 16 vCPUs (AMD EPYC).", "r²SCAN DFPT Raman tensors and χ⁽²⁾ with their ground state (11 atoms, 36 k-points, further k-points of its own for the field's response): 55 s on 16 vCPUs (Intel Xeon).", "Together these used 21 vCPU-minutes."]}}